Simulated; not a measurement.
{"molecule": "FeO(OH)", "what": "The cross section and rate for the ionisation of hydroxooxoiron by electrons, with its polarisability, in the gas", "formula": "HFeO2", "ligands": {"OH": "hydroxo"}, "about": "Each species is calculated as one molecule in vacuum, in its lowest form found. Molecules are chosen to fill series, and some have never been made.", "series": ["The ions of MO(OH), in the gas", "The ions of Fe(O)X, in the gas", "The ions of FeO(OH)ₙ, in the gas"], "method": {"structure": "The lowest form found of the neutral, a sextet, from starts that the learned potential OrbMol-v2 proposed. It was relaxed in ωB97X-D3(BJ), in PySCF.", "cross_section": "The binary-encounter-Bethe (BEB) model of Kim and Rudd (Phys. Rev. A 50, 3954), a formula with no fitted constant, on the binding and kinetic energies of Hartree–Fock orbitals from PySCF 2.15.1. Those are in def2-TZVP. The level with the largest share (74%) of the orbital that ωB97X-D3(BJ)'s ion lacks is moved to ωB97M-V's vertical ionisation energy, as is any that lies above that, and the others keep Hartree–Fock's energies, which are often too deep. The rates depend strongly on those levels, so they're rougher than the peak. It's the total over all the ions that a collision gives, but leaves out excitation followed by autoionisation. Orbitals of like energies are listed together. Atoms beyond Ne have that basis uncontracted, and SBKJC core potentials, after Huo and Kim (Chem. Phys. Lett. 319, 576). Ionisation from those cores is left out.", "on_G₀W₀'s_levels": "The same sum, on ωB97X-D3(BJ)'s orbitals in that basis, with their binding energies from PySCF's G₀W₀ (density-fitted, by analytic continuation), and with no level moved. Each estimates a band of the photoelectron spectrum, without spin–orbit coupling, though beyond about 20 eV a real band often breaks up into satellites. Levels that DFT puts deeper than 40 eV only keep DFT's energies, and are marked so. A level's make-up is Löwdin's, in the free atoms' orbitals. Each spin has levels of its own, which only roughly stand for the ion's multiplets.", "dipole_and_polarisability": "ωB97M-V without its VV10 term, in PySCF, with all electrons in x2c-TZVPPall and diffuse functions. The polarisability is the electronic part alone, from the dipole in small static fields."}, "checks_against_measurements": ["On 1 measured peak cross section of a transition metal's compound, BEB on Hartree–Fock's levels is off by 0.30 Å² (2.0%), but that is too few to judge. BEB on G₀W₀'s levels is off by 9.7%.", "The rates, and the cross sections away from the peak, aren't checked.", "On 23 measured first photoelectron bands of transition metals' compounds (mostly closed shells), G₀W₀ is off by a mean of 0.25 eV (2.6%) and at most 0.7 eV, which passes the limit of 5% that was set beforehand. Their deeper levels aren't checked.", "On 16 measured polarisabilities (of hydrides, halides, three metallocenes and OsO4), ωB97M-V is off by a mean of 0.31 Å³ (3.6%), which passes the limit of 6% that was set beforehand, as do its trends. It had no case like this one, so this counts as unchecked."], "doubts": ["Some of these results are doubtful; see the notes after them."], "vertical_ionisation_energy_eV": {"ωB97M-V": 10.27, "PBE0-D3(BJ)": 10.17, "r²SCAN-D4": 10.07, "B2GP-PLYP-D3(BJ)": 10.64, "CCSD(T)": 10.44}, "Hartree–Fock_orbitals_[binding_eV,kinetic_eV,electrons]": [[11.6, 134.9, 1], [12.3, 74.1, 2], [12.4, 55.8, 1], [12.8, 57.4, 1], [13.1, 80.0, 2], [13.7, 67.9, 1, "moved to the ionisation energy"], [14.2, 69.6, 1], [14.8, 113.6, 1], [16.4, 72.9, 1], [17.7, 56.1, 1], [19.1, 172.1, 1], [19.3, 144.7, 1], [19.6, 198.9, 1], [20.3, 162.3, 1], [20.5, 185.6, 1], [31.0, 80.0, 1], [34.3, 73.9, 2], [35.4, 83.0, 1], [69.2, 102.6, 2], [70.4, 102.0, 1], [81.8, 105.5, 2], [83.2, 105.5, 1], [111.1, 55.8, 1], [121.8, 56.9, 1], [558.5, 794.5, 4]], "BEB_cross_section_Å²": {"12 eV": 0.0711, "15 eV": 0.59, "20 eV": 1.71, "30 eV": 3.52, "50 eV": 5.32, "70 eV": 6.0, "100 eV": 6.25, "200 eV": 5.62, "500 eV": 3.71, "1000 eV": 2.37}, "its_peak": {"eV": 102, "Å²": 6.25}, "BEB_rate_coefficient_for_Maxwellian_electrons_m³_per_s": {"kT = 2 eV": {"value": 8.2e-17, "with_the_methods'_highest_and_lowest_ionisation_energies": [7.6e-17, 8.6e-17]}, "kT = 3 eV": {"value": 8e-16, "with_the_methods'_highest_and_lowest_ionisation_energies": [7.7e-16, 8.3e-16]}, "kT = 5 eV": {"value": 6e-15, "with_the_methods'_highest_and_lowest_ionisation_energies": [5.9e-15, 6.1e-15]}, "kT = 10 eV": {"value": 3.5e-14, "with_the_methods'_highest_and_lowest_ionisation_energies": [3.5e-14, 3.5e-14]}}, "on_G₀W₀'s_levels": {"G₀W₀_levels_[binding_eV,kinetic_eV,electrons,make-up]": [[10.6, 102.9, 1, "85% O 2p"], [10.8, 66.1, 1, "87% O 2p"], [10.9, 99.7, 1, "78% O 2p"], [11.1, 77.6, 2, "75% O 2p"], [11.4, 82.3, 1, "75% O 2p, 21% Fe 3d"], [12.0, 61.8, 2, "94% O 2p"], [12.1, 78.6, 1, "70% O 2p, 30% Fe 3d"], [12.7, 77.0, 1, "75% O 2p"], [14.3, 115.7, 1, "47% O 2p, 36% Fe 3d"], [15.6, 172.9, 2, "84% Fe 3d"], [15.8, 198.3, 2, "96% Fe 3d"], [16.8, 59.1, 1, "72% O 2p"], [17.5, 96.5, 1, "52% O 2p, 33% Fe 3d"], [26.8, 82.2, 1, "89% O 2s"], [28.6, 84.6, 1, "90% O 2s"], [30.2, 74.5, 2, "76% O 2s"], [63.8, 102.8, 3, "99% Fe 3p", "DFT's"], [69.7, 105.2, 3, "100% Fe 3p", "DFT's"], [99.4, 55.8, 1, "99% Fe 3s", "DFT's"], [104.9, 56.7, 1, "99% Fe 3s", "DFT's"], [522.5, 793.9, 4, "100% O 1s", "DFT's"]], "BEB_cross_section_Å²": {"12 eV": 0.172, "15 eV": 0.983, "20 eV": 2.41, "30 eV": 4.45, "50 eV": 6.46, "70 eV": 7.17, "100 eV": 7.41, "200 eV": 6.59, "500 eV": 4.31, "1000 eV": 2.74}, "its_peak": {"eV": 98, "Å²": 7.41}, "BEB_rate_coefficient_for_Maxwellian_electrons_m³_per_s": {"kT = 2 eV": 1.4e-16, "kT = 3 eV": 1.2e-15, "kT = 5 eV": 8.5e-15, "kT = 10 eV": 4.6e-14}, "agreement": "Its first level, at 10.60 eV, is 3% above ωB97M-V's vertical ionisation energy. Its peak is 18% above that on Hartree–Fock's levels, and its rate at kT = 3 eV is 54% above theirs."}, "in_ωB97M-V": {"dipole_moment_D": 3.03, "mean_polarisability_Å³": 5.84}, "atoms_in_ωB97X-D3(BJ)_Å": "Fe 0.000 0.000 0.000; O 1.264 -0.500 -0.910; O -1.198 0.726 1.137; H -2.130 0.617 1.312", "notes_on_the_results": {"doubts": ["The quartet of FeO(OH) lies too close to its sextet to be sure of its spin.", "In ωB97M-V, FeO(OH)⁺ at the neutral's structure is a mixture of spins (⟨S²⟩ is 6.74, against 6.00 for a pure quintet), and no energy is corrected for that."]}, "run_times": ["ωB97X-D3(BJ) relaxations of a neutral species, with its vibrations, and its single points in four functionals and with spin–orbit coupling, and its ions at that structure, its Hartree–Fock orbitals and its dipole in small fields, in PySCF (4 atoms): 676 s on 4 vCPUs (AMD EPYC).", "ωB97X-D3(BJ) single points of a neutral and its cation, with the neutral's Hartree–Fock orbitals and G0W0 levels, in PySCF (4 atoms): 51 s on 4 vCPUs (Intel Xeon)."]}